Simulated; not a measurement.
{"series": "Permittivity and gap: rock-salt MO with 1 Zn for M in 16 formula units, stress-free", "what_changes": "M", "about": "These values are gathered from the members' own records, and the series may have further members that aren't given here. A pair of members is compared in the methods that have both. The methods disagree on it if two put it in opposite orders, each by more than any stated margin, and it's otherwise too close to tell if one is within that margin. Signs are counted likewise. A percentage is null where the mean size is within the margin. Agreement between methods doesn't show that they're right.", "quantities": [{"quantity": "1000 over the mean static permittivity", "methods_and_checks": [{"for": ["Ca"], "about": "DFT in VASP at 0 K, in small ordered cells, from structures that the learned potential PET-MAD proposed. Each functional has its own relaxations. Of the checks against measurements that bear on such cells, r²SCAN+rVV10 passed 2 and missed 1, as the members' records say. It missed the check of changes with doping and alloying. A doped cell is one arrangement in one shape of cell, either of which can decide the sign of a change."}, {"for": ["Mg"], "about": "DFT in VASP at 0 K, in small ordered cells, from structures that the learned potential PET-MAD proposed. Each functional has its own relaxations. Of the checks against measurements that bear on such cells, r²SCAN+rVV10 passed 2 and missed 1, as the members' records say. It missed the check of changes with doping and alloying. A doped cell is one arrangement in one shape of cell, either of which can decide the sign of a change. Measured films of about Mg₁₃Be₃O₁₆ have a permittivity of 18 (Lee and others), nearly twice MgO's, which this method misses: r²SCAN+rVV10 gives about 9.6, against MgO's 9.5."}], "members": [{"member": "Ca", "note": "Its own record lists a doubt.", "r²SCAN+rVV10": 33.4, "PBEsol": 11.9, "LDA": 26.6}, {"member": "Mg", "r²SCAN+rVV10": 100.4, "PBEsol": 93.4, "LDA": 100.3}], "agreement": {"margin": 0.8, "all methods": {"on_each_member's_sign": {"agree": 2, "disagree": 0}, "on_each_pair's_order": {"agree": 1, "disagree": 0}}, "PBEsol against r²SCAN+rVV10": {"on_each_member's_sign": {"agree": 2, "disagree": 0}, "on_each_pair's_order": {"agree": 1, "disagree": 0}, "mean_difference": -14.2, "mean_absolute_difference_as_percent_of_the_mean_size": 21.3, "mean_absolute_difference_in_changes_between_members_as_percent_of_their_mean_size": 21.6}, "LDA against r²SCAN+rVV10": {"on_each_member's_sign": {"agree": 2, "disagree": 0}, "on_each_pair's_order": {"agree": 1, "disagree": 0}, "mean_difference": -3.45, "mean_absolute_difference_as_percent_of_the_mean_size": 5.2, "mean_absolute_difference_in_changes_between_members_as_percent_of_their_mean_size": 10.0}}}, {"quantity": "the permittivity between fields of ±1 MV/cm along the most polarisable axis", "methods_and_checks": ["DFT in VASP at 0 K, in small ordered cells, from structures that the learned potential PET-MAD proposed. Each functional has its own relaxations. For such cells it has no check against measurements. A doped cell is one arrangement in one shape of cell, either of which can decide the sign of a change."], "members": [{"member": "Ca", "note": "Its own record lists a doubt.", "PBEsol": 36.6, "LDA": 30.3}, {"member": "Mg", "r²SCAN+rVV10": 9.96, "PBEsol": 10.7, "LDA": 9.96}]}, {"quantity": "the gap, in eV", "methods_and_checks": ["DFT in VASP at 0 K, in small ordered cells, from structures that the learned potential PET-MAD proposed. Each functional has its own relaxations, but for the hybrids and any G₀W₀, which are on the r²SCAN+rVV10 structures. Of the checks against measurements that bear on such cells, HSE06 passed 1 and missed none, as the members' records say. A doped cell is one arrangement in one shape of cell, either of which can decide the sign of a change."], "members": [{"member": "Ca", "note": "Its own record lists a doubt.", "r²SCAN+rVV10": 4.32, "PBEsol": 3.7, "LDA": 3.6, "HSE06": 5.5, "dielectric-dependent hybrid": 6.27}, {"member": "Mg", "r²SCAN+rVV10": 5.23, "PBEsol": 4.22, "LDA": 4.57, "HSE06": 6.27, "dielectric-dependent hybrid": 7.62}], "agreement": {"margin": 0.02, "all methods": {"on_each_member's_sign": {"agree": 2, "disagree": 0}, "on_each_pair's_order": {"agree": 1, "disagree": 0}}, "PBEsol against r²SCAN+rVV10": {"on_each_member's_sign": {"agree": 2, "disagree": 0}, "on_each_pair's_order": {"agree": 1, "disagree": 0}, "mean_difference": -0.815, "mean_absolute_difference_as_percent_of_the_mean_size": 17.1, "mean_absolute_difference_in_changes_between_members_as_percent_of_their_mean_size": 42.9}, "LDA against r²SCAN+rVV10": {"on_each_member's_sign": {"agree": 2, "disagree": 0}, "on_each_pair's_order": {"agree": 1, "disagree": 0}, "mean_difference": -0.69, "mean_absolute_difference_as_percent_of_the_mean_size": 14.5, "mean_absolute_difference_in_changes_between_members_as_percent_of_their_mean_size": 6.6}, "HSE06 against r²SCAN+rVV10": {"on_each_member's_sign": {"agree": 2, "disagree": 0}, "on_each_pair's_order": {"agree": 1, "disagree": 0}, "mean_difference": 1.11, "mean_absolute_difference_as_percent_of_the_mean_size": 23.2, "mean_absolute_difference_in_changes_between_members_as_percent_of_their_mean_size": 15.4}, "dielectric-dependent hybrid against r²SCAN+rVV10": {"on_each_member's_sign": {"agree": 2, "disagree": 0}, "on_each_pair's_order": {"agree": 1, "disagree": 0}, "mean_difference": 2.17, "mean_absolute_difference_as_percent_of_the_mean_size": 45.4, "mean_absolute_difference_in_changes_between_members_as_percent_of_their_mean_size": 48.4}}}]}